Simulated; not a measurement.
{"film": "amorphous In–Ge oxide (In:Ge = 5:1)", "defect": "one H in an oxygen vacancy", "series": "Single H atoms in oxygen vacancies in amorphous In–Ge oxide (In:Ge = 5:1), from site to site", "method": "Plane-wave PAW DFT in our DFT code, at the one k-point (¼, ¼, ¼) and at the film's own fixed lattice. r²SCAN found the structures, with the middle of a smooth cutoff at 330 eV in the searches and then at 540 eV. HSE06, DD-PBE0 and HISS are single points at those structures, at 510 eV. DD-PBE0 has 1/ε∞ = 0.26 of exact exchange, by the film's calculated ε∞, and HISS is a double range-separated hybrid. An even number of electrons was relaxed without spin, and then tested for a lower magnetic state in r²SCAN, but in the hybrids only at saddles with a narrow gap. \"HSE06, relaxed\" is no single point, but has each structure converged again in HSE06. At each charge DFT relaxed starting structures about the site, and for a full shell that stayed there a learned potential proposed more. The lowest form at the site was taken, which needn't be the lowest in the cell. Where hops were searched, it then settled, step by step, into any lower minimum that it reaches with its electrons kept, either over less than 0.2 eV or, if that minimum is no hop away, by a way no higher than its lowest hop. Values are for the settled form unless they say otherwise. Only forms with the H on metal were searched, and a hydroxyl beside trapped electrons may lie lower, as one did by 1.1 eV in r²SCAN in a cell of amorphous SnO₂. Further electrons count as the defect's if a metal within 4.2 Å of the H has a good share of them, so their trap may be a new bond beside it. Some starts at −1 moved metals, an O or the H by 1 to 3 Å to make room for one, and how fast such a form arises is unknown. The learned potential followed up only the first round of those starts, and only where that gave a new or lower form. A formation energy has the Fermi level at the conduction edge, counts O from ½O₂ and H from ½H₂ at rest, and has Kumagai and Oba's correction for a charge's images. A level (q/q′) is the Fermi level at which those charges tie. Levels are counted from the same method's conduction edge in the perfect cell, with its atoms at rest, so a negative one is in the gap and a positive one in the band. That edge is at Γ, from a 2×2×2 mesh. Electrons that spread over more than a quarter of the atoms are the band's, and give no value. Atoms' shares and charges, lengths and harmonic wavenumbers are r²SCAN's. A free energy adds the ideal gas and three modes for each atom that comes or goes, and no other change in the film's vibrations or edges. To see whether the glass itself had relaxed, each full shell's form was undone, with any missing O put back in the best of up to 25 holes. A form one hop away wasn't, and may include such a gain. It's the end of one of the lowest few hops, and others may end lower. A metal counts as bonded to O and to H within 2.65 and 2.45 Å for In and 2.35 and 2.1 Å for Ge. A bond to O is broken or made if it passes that by 0.15 Å on both sides. Coordinates are in Å from the O, the vacant site, the H or the middle of two H.", "film's_making": "The film is modelled by 6 cubic and periodic cells of 155 atoms, with no surface and no hydrogen of their own. They're fully oxidised (In at +3, Ge at +4), so no cation dopes them, and they have no carriers. A learned potential cooled each from a melt, at 30 K/ps from 1,900 to 700 K, at no pressure. Its cations began mixed at random, and cells so small can't show whether they would separate. 1 more of this film's cells was dropped for beginning to crystallise. r²SCAN relaxed the cells to zero pressure, though a cube keeps a shear stress, mostly of 1 to 2 GPa, and aged them: it put a vacancy (neutral, and +2) or a proton at each O, or a hydride beside each metal atom, relaxed, undid that and relaxed again, and kept forms that were over 0.04 eV lower with no O–O or metal–metal bond. A wider search can still find lower ones. A sputtered or ALD film isn't made so, and its structure may differ.", "known_errors": "A random sample of defects was repeated, across some tens of amorphous oxides of In or Sn with various other cations. At the same structures, 34 r²SCAN levels differed in VASP by 0.03 eV, and 70 formation energies by 0.05 (root mean squares; 2 and 4% of the gap). From each method's conduction edge, 136 levels lay on average 0.53 eV higher in r²SCAN than in the RPA with G₀W₀'s edge, and 0.38 higher in HSE06 (20 and 14% of G₀W₀'s gap). DD-PBE0's and HISS's differed from the RPA's by 2 and 4% of it (root mean squares), though their gaps are 19 and 23% wider. None of those was a one-electron level, or that of a hydroxyl's own search. The following tests are of the same methods in amorphous In–Ga–Zn oxides, and not in this film. At 34 sites r²SCAN's search was repeated with twice the effort and another seed. Of their 60 forms, 49 kept their energy within 0.05 eV. Seven came out lower, by up to 0.4 eV (about 30% of r²SCAN's gap), and four higher, by up to 0.75. Forms in five compositions were relaxed again in cells eight times as large, in r²SCAN at the lower cutoff and with no new search. Some bare vacancies then gave their electrons to the band, and fell by 0.4 to 1.5 eV (30% of r²SCAN's gap or more), so the small cell can hold forms that a film wouldn't. They were all three neutral ones whose filled level lay within 0.3 eV of the conduction edge, three of 13 from there to 0.7, and seven of nine at +1 within 0.6, but none of 13 deeper forms. With electrons kept at the defect, 39 levels moved by 0.05 eV (root mean square; 4% of that gap), and 81 formation energies by 0.06, but 20 others, in which more than five atoms move over 0.5 Å, by 0.18 (15%). Those tests were made before starts that rearrange the film were added at −1. With about twice the starts, that form's energy then stayed within 0.05 eV at 11 of 16 sites, fell at two, by up to 0.7 eV (about half of r²SCAN's gap), and rose at three, by up to 0.5. In cells eight times as large, 20 forms with two electrons trapped beside one H were relaxed again too. Five of the nine whose filled level lay over r²SCAN's conduction edge or within 0.3 eV of it gave them to the band, but none of 11 deeper ones. With their electrons kept, their levels moved by 0.05 eV (root mean square; 3% of r²SCAN's gap).", "lab_check": "Nothing that this method gives for defects in this film has been checked against measurements. Against six measured amorphous oxides with Sn or Mg, HSE06's gaps were on average 31% too narrow, and HISS's and DD-PBE0's 12 and 15% off (root mean squares). What follows is of the same method in oxides of In, Ga and Zn alone. We found no measured thermodynamic level or formation energy of this defect in an amorphous film, so those and their trends with composition are unchecked. In crystalline ZnO, r²SCAN makes H on an O site a shallow donor, as is observed. Five of hydrogen's harmonic wavenumbers in crystalline ZnO and In₂O₃ were 5.3% from measured ones in r²SCAN (root mean square, with the stretches' anharmonicity taken out), which just misses our bar of 5%. This defect's two were 8% low and 5% high. HSE06's gap of amorphous InGaZnO₄ is 21% under measured ones, and DD-PBE0's and HISS's are 8 to 9% over.", "cell": {"atoms": "In50 Ge10 O95", "side_Å": 12.67, "film's_density_g/cm³": 6.45}, "site": "cell 4, site 140 (In4), an O that was chosen at random, apart from its cell's others", "that_O_in_the_perfect_film": {"its_metals_(and_how_many_O_each_has)": "In at 2.18 Å (5 O), In at 2.19 Å (6 O), In at 2.21 Å (5 O), In at 2.36 Å (5 O)", "Bader_charge_e": -1.29, "electron's_potential_energy_over_the_mean_at_O_eV": -0.15, "atoms_within_3.5_Å_xyz": "O 0.00 0.00 0.00; In 1.49 1.53 0.46; In 1.39 -1.29 -1.09; In -1.61 -0.42 1.45; In -0.80 1.35 -1.76; O -0.18 2.61 -0.31; O 0.32 -0.23 -2.75; O 2.87 -0.06 0.25; O -2.33 -1.85 0.03; O -0.12 -2.81 -1.44; In -1.62 -1.62 -2.31; O -0.35 -2.56 2.11; O -2.55 1.45 1.63; O 2.12 -2.65 0.36; O -2.42 0.32 -2.46"}, "cell's_gap_eV": {"r²SCAN": 1.29, "HSE06": 2.28, "DD-PBE0": 3.07, "HISS": 3.24, "HSE06, relaxed": 2.34}, "calculated_static_permittivity_in_the_correction": 15.0, "charges": [{"charge": "+1", "starting_structures": "28", "hydrogen_is": "H on metal", "hydrogen": [{"nearest_O_Å": 2.582, "its_metals": "In at 1.94 Å (4 O), In at 1.98 Å (4 O)", "Bader_charge_e": -0.44}], "from_the_chosen_site_Å": 1.09, "film's_change": {"furthest_move": "O by 0.93 Å", "move_over_0.5_Å": "5 O, 1 Ge and 1 In", "bonds_broken": "5 In–O and 1 Ge–O", "bonds_made": "5 In–O and 1 Ge–O"}, "atoms_within_3.5_Å_xyz": "H 0.00 0.00 0.00; In -1.76 -0.54 0.61; In 1.39 1.29 -0.57; O -0.35 2.24 -1.23; O 2.76 -0.25 -0.89; O -1.27 -0.60 2.63; O 1.97 -1.06 2.04; O 0.21 -0.26 -3.04; O -2.18 -1.97 -0.87; O -2.66 1.32 0.77; O -0.18 -2.85 1.13; In 1.58 -1.58 -2.23; In -1.15 1.33 -2.88; O 2.29 2.33 1.00", "H's_wavenumbers_cm⁻¹": [1321, 742, 537], "formation_energy_eV": {"r²SCAN": 2.6, "HSE06": 2.48, "DD-PBE0": 2.83, "HISS": 2.97, "HSE06, relaxed": 2.53}, "of_which_the_images'_correction_in_r²SCAN_eV": 0.06, "a_lower_form_one_hop_away": {"hop": "from H on metal to a hydroxyl", "barrier_in_r²SCAN_eV": 0.9, "formation_energy_eV": {"r²SCAN": 2.05, "HSE06": 1.79, "DD-PBE0": 2.15, "HISS": 2.4, "HSE06, relaxed": 1.84}}, "to_add_for_a_free_energy_eV": {"note": "Those two gases can't be in equilibrium together. In H₂, water sets a far lower potential for O, which wasn't calculated."}}, {"charge": "0", "starting_structures": "10, of which 7 gave electrons to the conduction band", "hydrogen_is": "H on metal", "hydrogen": [{"nearest_O_Å": 2.738, "its_metals": "In at 1.89 Å (4 O), In at 2.03 Å (5 O)", "Bader_charge_e": -0.44}], "trapped_electrons": {"of_the_highest_filled_level": "In with 3 O has 33% (and gains 0.55 e), In with 4 O has 6% (and gains 0.21 e)", "closest_of_those_metals": "In–In at 3.29 Å, against 3.39 in the perfect film"}, "has_settled_at_another_O_site": {"its_metals_(and_how_many_O_each_has)": "In at 2.12 Å (5 O), In at 2.13 Å (5 O), In at 2.34 Å (6 O), In at 2.35 Å (6 O)", "Bader_charge_e": -1.29, "electron's_potential_energy_over_the_mean_at_O_eV": 0.19}, "from_the_chosen_site_Å": 1.37, "film's_change": {"furthest_move": "O by 1.99 Å", "move_over_0.5_Å": "2 O and 2 In", "bonds_broken": "6 In–O", "bonds_made": "5 In–O and 1 Ge–O"}, "trapped_electrons'_Kohn–Sham_level_eV": {"r²SCAN": -0.47, "HSE06": -1.02, "DD-PBE0": -1.76, "HISS": -1.66, "HSE06, relaxed": -1.02}, "formation_energy_eV": {"r²SCAN": 4.45, "HSE06": 4.14, "DD-PBE0": 4.15, "HISS": 4.32, "HSE06, relaxed": 4.13}}, {"charge": "−1", "starting_structures": "69, of which 39 gave electrons to the conduction band, 4 trapped their charge elsewhere in the film and 1 went to another place or bonding", "hydrogen_is": "H on metal", "hydrogen": [{"nearest_O_Å": 2.54, "its_metals": "In at 1.83 Å (4 O), In at 2.06 Å (4 O)", "Bader_charge_e": -0.45}], "trapped_electrons": {"of_the_highest_filled_level": "In with 3 O has 26% (and gains 0.79 e), In with 4 O has 10% (and gains 0.34 e)", "closest_of_those_metals": "In–In at 2.86 Å, against 3.39 in the perfect film"}, "from_the_chosen_site_Å": 1.01, "film's_change": {"furthest_move": "O by 2.07 Å", "move_over_0.5_Å": "2 O and 1 In", "bonds_broken": "7 In–O", "bonds_made": "5 In–O and 1 Ge–O"}, "atoms_within_3.5_Å_xyz": "H 0.00 0.00 0.00; In -1.64 -0.57 0.60; In 1.56 1.28 -0.42; O -0.24 2.19 -1.26; O 1.52 0.23 -2.26; O -0.30 -2.73 0.99; O -1.30 -0.50 2.64; O -2.75 1.23 0.71; O -2.34 -1.97 -0.86; In -0.34 1.09 -3.02; O 2.28 -2.47 -0.84", "H's_wavenumbers_cm⁻¹": [1529, 678, 458], "trapped_electrons'_Kohn–Sham_level_eV": {"r²SCAN": -0.18, "HSE06": -0.73, "DD-PBE0": -1.46, "HISS": -1.27, "HSE06, relaxed": -0.87}, "formation_energy_eV": {"r²SCAN": 4.51, "HSE06": 3.92, "DD-PBE0": 3.59, "HISS": 3.67, "HSE06, relaxed": 3.87}, "of_which_the_images'_correction_in_r²SCAN_eV": 0.11, "to_add_for_a_free_energy_eV": {"for its H, against 0.05 bar of H₂": {"100 °C": 0.28}, "note": "Those two gases can't be in equilibrium together. In H₂, water sets a far lower potential for O, which wasn't calculated."}}], "level_(+1/−1)_from_the_conduction_edge_eV": {"r²SCAN": 0.96, "HSE06": 0.72, "DD-PBE0": 0.38, "HISS": 0.35, "HSE06, relaxed": 0.67}, "that_level_with_the_lower_forms_one_hop_away_eV": {"r²SCAN": 1.23, "HSE06": 1.07, "DD-PBE0": 0.72, "HISS": 0.64, "HSE06, relaxed": 1.02}, "stable_charge_at_the_conduction_edge,_before_any_hop": {"r²SCAN": "+1", "HSE06": "+1", "DD-PBE0": "+1", "HISS": "+1", "HSE06, relaxed": "+1"}, "those_methods_agree_on_it": true, "notes": ["At charge 0, in r²SCAN, the highest filled level lies over the conduction edge or within 0.6 eV of it, so in a larger cell the band may take its electrons.", "At charge −1, in r²SCAN, the highest filled level lies over the conduction edge or within 0.3 eV of it, so in a larger cell the band may take its electrons."], "note_on_the_runs": "A run of rough relaxations has up to four, with the time of all and the steps of the longest.", "run_times": ["rough r²SCAN relaxations of a search, in our DFT code, 51 runs (155 atoms): 49 to 2,746 s each on 4 vCPUs (AMD EPYC, Intel Xeon).", "relaxations with a learned potential, and not DFT, 2 runs (155 atoms): 7 to 9 s each on one shared H100.", "r²SCAN relaxation and single point, in our DFT code, 6 runs (155 atoms): 169 to 1,133 s each on 8 vCPUs (AMD EPYC, Intel Xeon).", "single points in HSE06, DD-PBE0, HISS, with the search for lower states, in our DFT code, 4 runs (155 atoms): 47 to 137 s each on one H100.", "HSE06 relaxation and single point, in our DFT code, 4 runs (155 atoms): 20 to 54 s each on one H100.", "r²SCAN force constants by finite differences, in our DFT code, 3 runs (155 atoms): 174 to 340 s each on 8 vCPUs (AMD EPYC, Intel Xeon).", "the molecule O₂ in each method, in our DFT code (2 atoms): 46 s on one H200.", "the molecule H₂ in each method, in our DFT code (2 atoms): 46 s on one H200.", "single points in r²SCAN, HSE06, DD-PBE0, HISS, with the search for lower states, in our DFT code (155 atoms): 99 s on one H100.", "single points in HSE06, with the search for lower states, in our DFT code (155 atoms): 52 s on one H100."]}